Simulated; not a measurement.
{"formula": "La8RuRhPt2", "space_group": "P2/m", "property": "Bader charges", "method": {"name": "r²SCAN, with Bader's analysis of the density", "program": "our DFT code", "known_error": "In our tests on over 100 crystals, our DFT code's and VASP's mean charges of an element differed by 0.01 e in the median, and by about 0.3 e at most, in perchlorates, where our DFT code's match a calculation with all the electrons."}, "notes": ["Sites are numbered by element in the order of the structure's list, and are given only where an element's atoms differ by 0.05 e or more.", "A Bader charge is not an oxidation state: in a salt it's usually smaller, and in an alloy it also counts how the atoms share the space.", "Our own script averages the atoms' charges, and gives any maximum of the density on a bond between two like atoms of a non-metal or metalloid to those atoms.", "Electrons between the atoms, as in an electride, count as an atom's unless the density has a maximum there.", "The values leave out spin–orbit coupling."], "values": {"mean_charges_e": {"La": 1.1, "Ru": -2.19, "Rh": -2.15, "Pt": -2.23}, "charges_of_unlike_sites_e": {"La1": 1.11, "La2": 1.13, "La3": 1.08}, "mean_basin_volumes_Å3": {"La": 30.0, "Ru": 36.4, "Rh": 36.9, "Pt": 40.5}}, "structure": {"cell": {"a": 6.453, "b": 8.752, "c": 6.981, "beta": 92.35}, "sites": [["La", "2m", 0.3738, 0, 0.2487], ["La", "2n", 0.3766, 0.5, 0.2501], ["La", "4o", 0.1288, 0.2458, 0.7717], ["Ru", "1a", 0, 0, 0], ["Rh", "1b", 0, 0.5, 0], ["Pt", "2l", 0.5, 0.2505, 0.5]], "relaxed_in": "r²SCAN", "starting_structure": "a calculated one from the Alexandria database"}, "ground_state": {"method": "r²SCAN", "program": "our DFT code", "energy_above_hull_meV_per_atom": 54, "magnetic_order": "none"}, "run_times": {"this_property": ["Our DFT code, r²SCAN single point with Bader charges (12 atoms, 224 k-points): 24 s on 16 vCPUs (AMD EPYC)."]}}